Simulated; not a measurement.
{"formula": "C2H3N5O2", "space_group": "P2_1/c", "property": "electric field gradients and quadrupole couplings", "method": {"name": "r²SCAN+rVV10", "program": "dft", "known_error": "In our tests on 74 crystals, 83 quadrupole couplings of various elements lay typically 10% from the measured ones, and within 25% four times in five, though small ones can be far off."}, "notes": ["The gradients are for atoms at rest. Vzz is the tensor's principal value of largest size. A coupling is the size of eQVzz/h, for the isotope's tabulated quadrupole moment Q (Stone, IAEA, INDC(NDS)-0833, 2021). A site's number counts its element's sites in the structure's order.", "Our tests had no ²H, and no ¹⁴N in a molecule. Where water or a CH₃, NH₃ or NH₄ group turns, a measured coupling is an average, and can be far smaller.", "The remaining notes are on the crystal's structure and ground state.", "In a crystal of molecules, the gap in r²SCAN+rVV10 was typically 35 to 45% narrower than by G₀W₀ in our tests."], "caution": "Some of these results are doubtful; see the notes after them.", "structure": {"cell": {"a": 6.128, "b": 4.894, "c": 15.947, "beta": 95.38}, "sites": [["C", "4e", 0.2097, 0.206, 0.4621], ["C", "4e", 0.2557, -0.0297, 0.2614], ["H", "4e", 0.0352, 0.2546, 0.9626], ["H", "4e", 0.2999, 0.1018, 0.9653], ["H", "4e", 0.2693, 0.0734, 0.5137], ["O", "4e", 0.1122, 0.1669, 0.1394], ["O", "4e", 0.3083, 0.7007, 0.6322], ["N", "4e", 0.1741, 0.1571, 0.3095], ["N", "4e", 0.2231, -0.0202, 0.1711], ["N", "4e", 0.2467, 0.0672, 0.3844], ["N", "4e", 0.365, 0.6607, 0.8831], ["N", "4e", 0.3716, 0.7244, 0.8038]], "relaxed_in": "r²SCAN+rVV10", "starting_structure": "a measured one from the Crystallography Open Database"}, "values": {"sites": {"C1": {"Vzz_1e21_V_per_m2": 4.37, "asymmetry": 0.07}, "C2": {"Vzz_1e21_V_per_m2": 1.17, "asymmetry": 0.04}, "H1": {"Vzz_1e21_V_per_m2": 2.75, "asymmetry": 0.07, "isotope": "2H", "quadrupole_coupling_size_MHz": 0.19, "highest_NQR_line_MHz": 0.146}, "H2": {"Vzz_1e21_V_per_m2": 2.7, "asymmetry": 0.08, "isotope": "2H", "quadrupole_coupling_size_MHz": 0.186, "highest_NQR_line_MHz": 0.143}, "H3": {"Vzz_1e21_V_per_m2": 2.76, "asymmetry": 0.08, "isotope": "2H", "quadrupole_coupling_size_MHz": 0.191, "highest_NQR_line_MHz": 0.147}, "O1": {"Vzz_1e21_V_per_m2": -22.5, "asymmetry": 0.63, "isotope": "17O", "quadrupole_coupling_size_MHz": 13.9, "highest_NQR_line_MHz": 3.91}, "O2": {"Vzz_1e21_V_per_m2": -22.3, "asymmetry": 0.65, "isotope": "17O", "quadrupole_coupling_size_MHz": 13.8, "highest_NQR_line_MHz": 3.87}, "N1": {"Vzz_1e21_V_per_m2": -9.17, "asymmetry": 0.41, "Vzz_axis": "at 65° to its shortest bond (to N)", "isotope": "14N", "quadrupole_coupling_size_MHz": 4.53, "highest_NQR_line_MHz": 3.87}, "N2": {"Vzz_1e21_V_per_m2": -1.59, "asymmetry": 0.3, "Vzz_axis": "at 62° to its shortest bond (to O)", "isotope": "14N", "quadrupole_coupling_size_MHz": 0.786, "highest_NQR_line_MHz": 0.649}, "N3": {"Vzz_1e21_V_per_m2": -5.02, "asymmetry": 0.95, "Vzz_axis": "at 89° to its shortest bond (to N)", "isotope": "14N", "quadrupole_coupling_size_MHz": 2.48, "highest_NQR_line_MHz": 2.45}, "N4": {"Vzz_1e21_V_per_m2": -9.01, "asymmetry": 0.63, "Vzz_axis": "at 47° to its shortest bond (to N)", "isotope": "14N", "quadrupole_coupling_size_MHz": 4.45, "highest_NQR_line_MHz": 4.04}, "N5": {"Vzz_1e21_V_per_m2": -9.58, "asymmetry": 0.2, "Vzz_axis": "at 63° to its shortest bond (to N)", "isotope": "14N", "quadrupole_coupling_size_MHz": 4.74, "highest_NQR_line_MHz": 3.79}}}, "ground_state": {"method": "r²SCAN+rVV10", "program": "dft", "energy_above_hull_meV_per_atom": 583, "magnetic_order": "none"}, "notes_on_the_results": {"notes": ["By Löwdin's projections, N1's p orbital along the axis of Vzz holds 1.54 electrons, and the two across it 1.09 each on average; N4's p orbital along the axis of Vzz holds 1.47 electrons, and the two across it 1.05 each on average; N5's p orbital along the axis of Vzz holds 1.55 electrons, and the two across it 1.08 each on average. These counts move charge from anions to cations, so they compare only between sites with like neighbours, and to about 0.03 electron. In our tests such counts followed large changes of a gradient, but not always those of about 10%.", "Where the asymmetry is near 1, Vzz's sign and axis say little.", "The remaining notes are on the crystal's structure and ground state.", "Its volume ends 7% smaller than in the measured structure from which it began. The calculation leaves out thermal and zero-point expansion.", "Another structure of this formula, a measured one (COD 4037665) in space group Iba2, made of separate C₂H₃O₂N₅ molecules whose atoms are bonded differently, lies 28 meV per atom below the crystal."]}, "run_times": {"this_property": ["r²SCAN+rVV10 single point with electric field gradients (48 atoms, 80 k-points): 16 s on 16 vCPUs (Intel Xeon).", "r²SCAN+rVV10 single point (48 atoms, 80 k-points): 38 s on 16 vCPUs (Intel Xeon).", "Together these used 14 vCPU-minutes."]}}